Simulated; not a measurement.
{"formula": "PbMgTeO6", "space_group": "P-31c", "property": "effective masses", "method": {"name": "r²SCAN without spin–orbit coupling or phonons, as the bare bands' conductivity masses, averaged over each edge's carriers at 300 K", "program": "The DFT code and BoltzTraP2 26.3.1"}, "notes": ["A carrier's mass is the harmonic mean over directions.", "The distance to the next band is the least at one k-point, among the states within 0.1 eV of the edge.", "Spin–orbit coupling on its heavy atoms can change the masses markedly."], "caution": "Some of these results are doubtful; see the notes after them.", "values": {"electron_mass_mₑ": 0.23, "electron_masses_by_direction_mₑ": {"in the ab plane": 0.25, "along c": 0.2}, "electron_density_of_states_mass_mₑ": 0.23, "effective_density_of_conduction_states_at_300_K_per_cm3": 2.7e+18, "conduction_bottom_at": "Γ", "distance_to_the_next_conduction_band_eV": 2.3, "hole_mass_mₑ": 5.8, "hole_masses_by_direction_mₑ": {"in the ab plane": 7.6, "along c": 3.9}, "hole_density_of_states_mass_mₑ": 12, "effective_density_of_valence_states_at_300_K_per_cm3": 9.8e+20, "valence_top_at": "M", "distance_to_the_next_valence_band_eV": 0.0}, "structure": {"cell": {"a": 5.185, "c": 9.111}, "sites": [["Pb", "2b", 0, 0, 0], ["Mg", "2c", "1/3", "2/3", 0.25], ["Te", "2d", "2/3", "1/3", 0.25], ["O", "12i", 0.0178, 0.3624, 0.6335]], "relaxed_in": "r²SCAN", "starting_structure": "a calculated one from the Alexandria database"}, "ground_state": {"method": "r²SCAN", "program": "dft", "energy_above_hull_meV_per_atom": 13, "magnetic_order": "none"}, "notes_on_the_results": {"notes": ["The gap of these bands, 0.70 eV, is well under HSE06's with spin–orbit coupling, 1.70, so a light band's mass is probably too light.", "The remaining notes are on the crystal's structure and ground state.", "At its size, the gap in r²SCAN is typically 20 to 40% too narrow, by our tests, and can be under half the real one."], "on_the_method": {"known_error": "We have no test on bands as narrow as its holes', whose masses depend strongly on the functional, and whose real carriers often hop as small polarons."}}, "run_times": {"this_property": ["r²SCAN single point with band energies, 5 runs (18 atoms, 144 k-points): from 7 s (bands at 40 k-points) to 31 s (bands at 320 k-points) on 16 vCPUs, summing to 75 s.", "r²SCAN single point with band energies (18 atoms, 144 k-points, bands at 26 k-points): 23 s on 4 vCPUs (Intel Xeon).", "BoltzTraP2, band interpolation and Boltzmann transport (18 atoms, 7 bands, 512 irreducible k-points): 37 s on 4 vCPUs (AMD EPYC).", "Together these used 24 vCPU-minutes."]}}